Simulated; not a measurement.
{"formula": "HfN", "space_group": "Fm-3m", "property": "dilute substitutional solute", "of": {"solute": "Sc", "on_the_site_of": "Hf"}, "method": {"name": "r²SCAN supercell, relaxed in a fixed cell and corrected for its strain", "program": "dft", "known_error": "In pure non-magnetic metals, plain r²SCAN missed 22 measured heats of solution by 0.13 eV on average and up to 0.5, 32 changes of volume by 0.6 Å³ and up to 3.8, with transition metals' the worst, and 18 bindings with a vacancy by 0.07 eV and up to 0.2, and all three heats at saturation were 0.3 to 0.7 eV too high; no compound was checked."}, "notes": ["One atom of Sc took the place of one of Hf in a supercell of 54 atoms that repeats every 9.6 Å, and the atoms were relaxed in the fixed cell.", "No site between the atoms was calculated. Each relaxation kept its starting symmetry, so a lower form with less would have been missed. Zero-point motion and the entropy of vibrations are left out.", "The values leave out spin–orbit coupling.", "The remaining notes are on the crystal's structure and ground state.", "A real form can lie above another if it is made at high pressure or temperature. DFT can also misrank two forms, as r²SCAN puts rutile above anatase, and hcp Co above bcc."], "caution": "The crystal's structure or ground state is in some doubt; see the notes after the results.", "values": {"replaces": "Hf", "heat_of_solution_from_its_element_eV": -2.19, "chemical_potential_of_the_replaced_atom_for_that_heat_from_its_element_eV": -1.16, "heat_of_solution_at_saturation_eV": 0.03, "change_of_volume_Å3_per_solute_atom": -0.6, "strongest_binding_with_a_neighbouring_vacancy_that_is_not_rare_at_that_chemical_potential_eV": -0.11, "that_vacancy_is_of": "Hf"}, "structure": {"cell": {"a": 4.525}, "sites": [["Hf", "4a", 0, 0, 0], ["N", "4b", 0.5, 0.5, 0.5]], "relaxed_in": "r²SCAN", "starting_structure": "a measured one from the Crystallography Open Database"}, "ground_state": {"method": "r²SCAN", "program": "dft", "energy_above_hull_meV_per_atom": 39, "magnetic_order": "none"}, "notes_on_the_results": {"notes": ["Its heat of solution on Hf is −2.19 eV, counted from hcp Sc (space group P6_3/mmc, ferromagnetic in r²SCAN, unlike the real metal; the moments lower it by about 40 meV per atom), so dissolving it gives off heat. That is for the growth of the host that favours the solute most, with a chemical potential, counted from the element at 0 K, of −1.16 eV for Hf, in equilibrium with solid Hf₁₁N₁₂ from OQMD. At saturation the heat on Hf is 0.03 eV, with chemical potentials, counted from the elements at 0 K, of −1.59 eV for Sc and −0.53 eV for Hf, in equilibrium with solid ScHf₅N₆ from Alexandria. That heat depends on how stable solid ScHf₅N₆ really is, for which only a predicted structure was used. The higher that is, the less dissolves there. The other elements' sites weren't calculated, and may be cheaper.", "Relaxing moves the nearest atoms: 6 N by under 0.01 Å on average. By the cell's stress and the host's bulk modulus, each atom of Sc would shrink the crystal by 0.6 Å³, or 5% of a mean atom's volume. The Sc has next to no moment.", "Its binding energy with a vacancy of Hf at 3.20 Å is −0.11 eV, so they repel. There the Sc, which is on Hf, moves 0.06 Å towards the empty site. With other neighbours it is −0.35 eV for N at 2.26 Å. Each is counted from the solute and the vacancy in cells of their own, with every cell corrected for its strain. A lone vacancy takes 0.09 eV on Hf and 0.76 eV on N, in the growth for which the heat of solution is given. A kind that takes over 0.3 eV more than the cheapest is rare, and its binding doesn't count.", "The remaining notes are on the crystal's structure and ground state.", "The crystal lies 39 meV per atom above another structure of this formula, one from OQMD in space group P6_3/mmc."]}, "run_times": {"this_property": ["Choice of a supercell: 3 s on 16 vCPUs (AMD EPYC).", "r²SCAN single point, 3 runs (2 atoms, 18×18×18 k-mesh): 5 to 7 s each on 4 vCPUs (AMD EPYC), summing to 17 s.", "r²SCAN single point, 8 runs: from 28 s to 4.1 min (both of those: 53 atoms, 6×6×6 k-mesh) on 16 vCPUs, summing to 9.7 min.", "r²SCAN relaxation in a fixed cell, 10 runs (3×3×3 k-mesh): from 14 s (54 atoms, 4 steps) to 48 s (53 atoms, 6 steps) on 16 vCPUs (AMD EPYC), summing to 4.9 min.", "Together these used 3.9 vCPU-hours.", "Its runs, timed or not, include those on the perfect crystal, but not any shared ones behind its elements' energies and its competing phases."]}}